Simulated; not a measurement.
{"formula": "Tl2OsCl6", "space_group": "I4/mmm", "property": "magnetic ground state among collinear orders", "method": {"name": "r²SCAN+rVV10", "program": "dft", "known_error": "On insulators without a U in our tests, it told rightly whether a magnet has a net moment or is an antiferromagnet in 124 of 135, missed measured ordered moments by 0.4 μB on average, and gave an order to 9 of 22 that really have none. Its competing phases and elements may have used any of our builds. Put on one zero, their energies agreed within 0.13 meV per atom in nine of ten, but about one magnetic run in fifty ended in another state."}, "notes": ["The moments are spins alone, and a site's is that within a sphere whose radius is about 0.4 of its atom's shortest bond. That holds only a third to three quarters of a 4d or 5d ion's spin.", "A label such as Cl1 counts that element's sites, in the structure's order.", "The values with spin–orbit coupling rest on a further run, with no atom moved and the spins started along c. All the others leave it out.", "Without a U, the gap in r²SCAN+rVV10 of a compound with moments on an open d shell can be several times too narrow.", "With spin–orbit coupling a gap in r²SCAN+rVV10 is usually too narrow, so it needn't be nearer the real one than the gap without.", "The magnetic orders were compared without spin–orbit coupling, which is strong on Os, and can change which is lowest."], "caution": "Some of these results are doubtful; see the notes after them.", "structure": {"cell": {"a": 7.013, "c": 9.247}, "sites": [["Tl", "4d", 0, 0.5, 0.25], ["Os", "2a", 0, 0, 0], ["Cl", "4e", 0, 0, 0.2488], ["Cl", "8h", 0.2369, 0.2369, 0]], "relaxed_in": "r²SCAN+rVV10", "starting_structure": "a calculated one, made by putting other elements into a structure from the Materials Project or the Crystallography Open Database and relaxing it with the learned potential PET-OMat"}, "values": {"magnetic_order": "antiferromagnetic", "kind_of_order_is_decided_in_this_method": false, "net_moment_μB_per_formula_unit": 0.0, "site_moments_μB": {"Os": [1.14, -1.14], "Cl1": [0.08, -0.08]}, "with_spin_orbit": {"sizes_of_spin_moments_μB": {"Os": 1.01}}, "without_it_on_the_same_k_points": {"sizes_of_spin_moments_μB": {"Os": 1.14}}, "list_of_orders": [{"order": "the ground state's order (spins opposed in 2/3 of the Os–Os pairs at 6.83 Å)", "energy_meV_per_magnetic_atom": -5.9}, {"order": "parallel spins", "energy_meV_per_magnetic_atom": 0}, {"order": "spins opposed in half of the Os–Os pairs at 6.83 Å", "energy_meV_per_magnetic_atom": 4.7}, {"order": "no moments", "energy_meV_per_magnetic_atom": 420}]}, "ground_state": {"method": "r²SCAN+rVV10", "program": "dft", "energy_above_hull_meV_per_atom": 0}, "notes_on_the_results": {"notes": ["By their coarse meshes of k-points, the list's energies can be several meV off.", "The crystal's relaxation began in space group Fm-3m with 9 atoms in the primitive cell, and didn't keep that symmetry.", "The magnetic order is undecided, since the states that were compared may fill their orbitals differently. The values are for the one that ends lowest. Spins are opposed in all of the Os–Os pairs at 6.78 Å and in none at 7.01 Å. The spins form alternating (001) layers, 4.6 Å apart. In the usual cubic axes of the undistorted crystal, they are (100) layers. With its spins parallel, the net moment is 2.00 μB per formula unit, which counts the spin outside the spheres too.", "This is the lowest state found from eight collinear starts. The list's distances and energies, per Os, are from rougher runs with fewer k-points, on the structure to which parallel spins first relaxed. With the two compared states relaxed and with the full k-points, this state lies 24 meV per Os below parallel spins.", "This order ends lower than in the list, after a relaxation that strains the crystal by up to 4.3% and shifts atoms by up to 0.08 Å.", "The starting structure's symmetry leaves electrons in a partly filled degenerate level, which this order's lower symmetry splits. Parallel spins weren't found with it split alike, so the difference between the two isn't a coupling of spins alone."]}}